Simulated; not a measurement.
{"formula": "Rb2MnBr2Cl2", "space_group": "Immm", "property": "effective masses", "method": {"name": "r²SCAN+U+rVV10 without spin–orbit coupling or phonons, as the bare bands' conductivity masses, averaged over each edge's carriers at 300 K", "program": "The DFT code and BoltzTraP2 26.3.1", "known_error": "We have no test on magnets, whose masses depend strongly on the functional and the U."}, "notes": ["A carrier's mass is the harmonic mean over directions.", "The distance to the next band is the least at one k-point, among the states within 0.1 eV of the edge.", "The moments are held in their order, which a real crystal may have lost at 300 K. Another order, even of nearly the same energy, can halve or double a heavy mass.", "These masses can depend strongly on the U, and with the same U two codes differed by a quarter in one of our tests. Real carriers in such a crystal may hop as small polarons, which are left out.", "The remaining notes are on the crystal's structure and ground state.", "In our tests on five chlorides and bromides, the gap in r²SCAN with a U was up to 1.5 eV too narrow.", "r²SCAN+U+rVV10 can choose the wrong magnetic order, or give one to a crystal that really has none."], "values": {"electron_mass_mₑ": 0.82, "electron_masses_by_direction_mₑ": {"along a": 0.45, "along b": 1.3, "along c": 1.5}, "electron_density_of_states_mass_mₑ": 0.79, "effective_density_of_conduction_states_at_300_K_per_cm3": 1.8e+19, "distance_to_the_next_conduction_band_of_its_spin_eV": 0.4, "hole_mass_mₑ": 1.6, "hole_masses_by_direction_mₑ": {"along b": 0.8, "along a": 1.6, "along c": 21}, "hole_density_of_states_mass_mₑ": 3.9, "effective_density_of_valence_states_at_300_K_per_cm3": 2e+20, "distance_to_the_next_valence_band_of_its_spin_eV": 0.05}, "structure": {"cell": {"a": 4.16, "b": 7.222, "c": 14.142}, "sites": [["Rb", "4i", 0, 0, 0.3432], ["Mn", "2b", 0, 0.5, 0.5], ["Br", "4g", 0, 0.2534, 0], ["Cl", "4j", 0.5, 0, 0.1736]], "relaxed_in": "r²SCAN+U+rVV10 (U = 1.7 eV on Mn)", "starting_structure": "a calculated one from the Alexandria database"}, "ground_state": {"method": "r²SCAN+U+rVV10", "program": "dft", "energy_above_hull_meV_per_atom": 56, "magnetic_order": "antiferromagnetic"}, "notes_on_the_results": {"notes": ["The magnetic cell is twice as large as the crystal's primitive cell. That folds the bands, so the next band can be the same one, brought from another wavevector."]}, "run_times": {"this_property": ["r²SCAN+U+rVV10 single point with band energies, 7 runs (14 atoms, 96 k-points, spin-polarised): from 19 s (bands at 1 k-point) to 87 s (bands at 320 k-points) on 16 vCPUs (Intel Xeon), summing to 5.9 min.", "BoltzTraP2, band interpolation and Boltzmann transport (14 atoms, 8 bands, 560 irreducible k-points): 22 s on 4 vCPUs (AMD EPYC).", "Together these used 96 vCPU-minutes."]}}